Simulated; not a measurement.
{"property": "core-level binding energies and their shifts (XPS)", "surface": "amorphous Si₃N₄ with 4.3 NH₂ and 4.3 NH per nm²", "species": "B2H6 (diborane), after a reaction on the surface. 1 of its B is bonded to 1 N of the surface. It has rearranged. Within the adsorbate 1 B–H bond opened.", "structure_from": "r²SCAN+rVV10 in our DFT code relaxed it, after a search with a learned potential. That search was for the whole adsorbate and met this product on the way, so other products may lie lower, and the barrier to it wasn't calculated. In that functional it lies at -0.99 eV from the clean slab and the free adsorbate.", "slab": "The slab was cut from a glass that learned NEP potentials quenched from the melt, and that r²SCAN+rVV10 relaxed to zero stress. Its lower part is held, and the cut bonds there are capped with H. The learned PET-MAD-S 1.6 annealed both the glass and the slab's top, and r²SCAN+rVV10 then chose among several forms. Here its cell has 31 Si, 46 N, 34 H and 2 B in all, on 1.16 nm², which makes 0.86 of the added species per nm². This is one patch of 1.2 nm² of one glass, whose sites differ from each other and from other patches'. Its top has tetrahedra that share an edge, which may be unusually reactive. The clean face is metastable, as a rearranged form of a slab of 105 atoms lies about 2.9 eV lower in r²SCAN+rVV10.", "definition": "A binding energy is the energy that takes one electron out of that atom's core shell, with the other electrons relaxed and the nuclei held, as in the main line of an X-ray photoelectron spectrum (XPS). It counts from the clean face's vacuum level, with the substrate's own lines held where they are on the clean face, as spectra are aligned in practice. A measured spectrum counts from the sample's Fermi level, and so lies several eV lower, so it's the distances between the lines here, the substrate's included, that compare with one. A shift is this line less the other, so that a positive one is a higher binding energy. Its initial-state part is the change in the depth of the shell's Kohn–Sham level without a hole, and its final-state part is the rest, which is negative where the hole is better screened. Satellites, multiplets and vibrations are left out.", "method": "Plane-wave PAW DFT in VASP 6.6.1, in r²SCAN, HSE06 and PBEsol, all on that one structure, with a cutoff of 450 eV, real-space projectors, Gaussian smearing of 0.05 eV, the Γ point, and the Coulomb kernel cut off across the vacuum. The PAW files are Si_GW, N_GW, H and B. Each energy is the difference of two self-consistent total energies, with and without the hole (ΔSCF). The hole is spherical and has no spin, and the rest of the core is frozen. The runs have no spin. The electron leaves the slab. Our own classical correction turns the thin slab, with a hole in every cell, into a thick solid with one hole. It treats the hole as a charge in a layered dielectric (after Komsa and Pasquarello, Phys. Rev. Lett. 110, 095505, 2013), whose permittivity is the slab's own answer to a field in r²SCAN. With a hole the bands' fillings are held, with few or no empty bands, so VASP's warnings of too few bands and of their order are expected. The energy is minimised until a step gains under 3 meV, or for at most 16 steps (twice, if those still gain over 30), in PBEsol from the ground state's orbitals, and then in each other functional from the last one's. That aims at the state which grows out of the ground state, though where the hole pulls an empty level down, electrons can drift into it. Charges are Bader's, from critic2, and count the hole's own. They're only a rough guide to a shift, since a hole makes its atom's basin swell, and the border between two atoms of one element moves easily. So a species' gain of Bader electrons overstates what the hole draws from the slab, most of all where its atom is bonded to the surface. A bond here is a distance within about 0.4 Å of the sum of two covalent radii.", "scale": "The calculation gives only differences, so each functional is made to match one measured line of each element, which no shift depends on: B 1s at 199.98 eV in BCl3 gas (as given by Beach, 1985); N 1s at 405.52 eV in NH3 gas (as given by Jana and Herbert, 2023); Si 2p3/2 at 107.1 eV in SiH4 gas (our estimate from the 107.3 eV that Ozaki et al., 2016 give for Si 2p, which we take for the doublet's centre).", "known_errors": "Our lab check was on OH, water and small molecules on oxides, half of them on TiO₂. r²SCAN missed 14 measured shifts between two lines of one element in one sample by 0.30 eV on average, or 11% of their mean size (HSE06 by 0.31 eV and PBEsol by 0.29 eV), and by 1.1 at most, and had the right sign in 14 of the 14 of 0.2 eV or more. It missed 4 distances between lines of unlike elements by 0.34 eV on average, or 0.16% (HSE06 by 0.26 eV and PBEsol by 0.53 eV), and by 0.5 at most. That met our own marks. It had no case like this one, with such a species on this sort of substrate, so these values' errors may be larger. On the molecules by which we chose the PAW files, r²SCAN's shifts differed on average from those of all-electron PySCF, whose whole core relaxes, by 0.10 eV for B (3%; 5 molecules; 0.12 eV in the final-state part alone), 0.04 eV for N (1%; 8 molecules; 0.02 eV in the final-state part alone) and 0.18 eV for Si (7%; 6 molecules; 0.11 eV in the final-state part alone). In tests on a few insulators and semiconductors, a line moved by 0.03 eV on average and 0.16 at most with the holes twice as far apart, at the same coverage (21 holes, in PBEsol); by 0.03 eV on average and 0.10 at most with a thicker slab (9 holes, in PBEsol); by 0.01 eV on average and 0.08 at most with a finer k-mesh (15 holes, in PBEsol); by 0.03 eV on average and 0.13 at most with a cutoff of 600 eV and exact projectors (9 holes, in r²SCAN). Between our thin slabs of one compound, the distance of the substrate's own lines from each other varies by up to about 0.4 eV (0.7 in SrTiO₃). No shift of a surface species from a free molecule was checked against measurements, and such a one also has the error of the face's vacuum level. The lines are for this coverage, and include the field of the species in the other cells. In three PBEsol tests outside metals, a quarter of the coverage moved a line by 0.14 to 0.37 eV, or 14 to 27% of the species' change to the vacuum level. A line also depends on its structure: bonds 0.02 Å shorter moved one molecule's Hf 4f by 0.22 eV.", "substrate": {"about": "Its own lines are of a hole on one atom near the clean slab's middle, which is only 5 Å under its outermost atoms, moved by their initial-state shifts to the mean of that element's atoms there.", "binding_energy_eV": {"Si 2p3/2": {"r²SCAN": 105.23, "HSE06": 105.27, "PBEsol": 105.11}, "N 1s": {"r²SCAN": 401.02, "HSE06": 401.07, "PBEsol": 401.17}}, "standard_deviation_of_those_atoms'_levels_in_r²SCAN_eV": {"Si": 0.29, "N": 0.36}, "electronic_permittivity_in_the_slab's_middle_in_r²SCAN": 4.1, "change_of_the_vacuum_level_from_the_clean_face's_in_r²SCAN_eV": 1.1}, "lines": [{"line": "B 1s", "atom": "B1", "which_is": "B in B2H6, bonded to 3 H, and to N of the surface", "atoms_like_it_with_itself": 1, "bond_lengths_ang": {"H": [1.19, 1.2, 1.29], "surface N": [1.6]}, "height_over_the_clean_face's_outermost_heavy_atom_ang": -0.2, "binding_energy_eV": {"r²SCAN": 193.35, "HSE06": 193.19, "PBEsol": 193.5}, "shifts": [{"from": "free B2H6's B bonded to 4 H and B", "eV": {"r²SCAN": -3.45, "HSE06": -3.46, "PBEsol": -3.51}, "initial-state_part_in_r²SCAN_eV": -1.67, "final-state_part_in_r²SCAN_eV": -1.78}], "in_r²SCAN": {"bader_charge_without_and_with_the_hole_e": [1.88, 0.26], "species'_gain_of_bader_electrons_with_the_hole": 0.51, "correction_for_the_hole's_images_already_included_eV": 2.54}}, {"line": "B 1s", "atom": "B2", "which_is": "B in B2H6, bonded to 4 H", "atoms_like_it_with_itself": 1, "bond_lengths_ang": {"H": [1.2, 1.2, 1.22, 1.32]}, "height_over_the_clean_face's_outermost_heavy_atom_ang": 1.1, "binding_energy_eV": {"r²SCAN": 192.33, "HSE06": 192.17, "PBEsol": 192.54}, "shifts": [{"from": "free B2H6's B bonded to 4 H and B", "eV": {"r²SCAN": -4.47, "HSE06": -4.47, "PBEsol": -4.47}, "initial-state_part_in_r²SCAN_eV": -2.85, "final-state_part_in_r²SCAN_eV": -1.62}], "in_r²SCAN": {"bader_charge_without_and_with_the_hole_e": [1.76, -0.04], "species'_gain_of_bader_electrons_with_the_hole": 0.13, "correction_for_the_hole's_images_already_included_eV": 2.71}}, {"line": "N 1s", "atom": "N3", "which_is": "surface N bonded to 2 H and Si, and to B of the species", "atoms_like_it_with_itself": 1, "bond_lengths_ang": {"H": [1.02, 1.02], "Si": [1.84], "species B": [1.6]}, "height_over_the_clean_face's_outermost_heavy_atom_ang": -0.9, "binding_energy_eV": {"r²SCAN": 404.04, "HSE06": 404.08, "PBEsol": 403.98}, "shifts": [{"from": "the substrate's own line", "eV": {"r²SCAN": 3.02, "HSE06": 3.01, "PBEsol": 2.81}, "initial-state_part_in_r²SCAN_eV": 2.24, "final-state_part_in_r²SCAN_eV": 0.78}], "in_r²SCAN": {"bader_charge_without_and_with_the_hole_e": [-1.66, -1.47], "correction_for_the_hole's_images_already_included_eV": 2.4}}], "agreement_of_the_functionals": {"shifts_whose_sign_they_agree_on": 3, "shifts_whose_sign_they_disagree_on": 0, "their_mean_span": "0.09 eV, or 2% of the shifts' mean size"}, "clean_face's_top_atoms'_binding_energies_in_r²SCAN_eV": ["N bonded to 2 H and Si, 1.0 Å deep: 402.50", "N bonded to H and 2 Si, 2.2 Å deep: 401.38", "N bonded to 3 Si, 3.2 Å deep: 400.43", "N bonded to 3 Si, 3.0 Å deep: 401.13"], "structure": {"about": "In Å, with z along the outward normal. The atoms with lines are numbered, and the rest of the species and the slab's nearest atoms follow.", "cell_ang": [[10.728, 0.0, 0.0], [0.593, 10.854, 0.0], [0.0, 0.0, 21.0]], "atoms": ["B1 0.00 0.00 0.00", "B2 0.50 -1.66 1.36", "N3 -1.46 -0.25 -0.62", "H 0.77 0.37 -0.85", "H 0.46 -1.20 0.12", "H -0.07 0.72 0.95", "H -0.53 -1.55 1.96", "H 1.47 -1.18 1.89", "H 0.68 -2.79 0.92", "H -1.92 0.66 -0.69", "H -1.99 -0.80 0.05", "Si -1.55 -1.03 -2.28", "H 2.37 -2.50 -0.12", "H -1.41 -3.16 0.84", "H 2.06 -1.25 -2.10", "N -0.78 -2.55 -2.03", "N -0.71 0.09 -3.32", "N 2.00 1.03 -3.34", "N -3.22 -1.14 -2.72", "H 3.31 1.63 -0.35", "N 0.01 2.74 -2.45", "Si 0.92 -0.16 -3.76", "N 1.64 -1.47 -3.01", "N -2.20 -3.31 0.22", "N 3.16 -2.39 -0.75", "H -3.89 -2.01 -0.12", "H -2.05 2.95 0.10", "N -2.63 1.79 -2.80", "Si 1.68 2.69 -2.96", "H 3.85 -1.73 -0.42", "Si -3.72 0.49 -3.13", "Si -1.74 -3.85 -1.35", "Si 0.66 -2.82 -2.98"]}, "run_times": ["the ground state of a slab in VASP, in PBEsol and then r²SCAN and then HSE06, with its answer to a field (113 atoms): 446 s on 16 vCPUs (AMD EPYC).", "a core hole of a slab in VASP, in PBEsol and then r²SCAN and then HSE06, 3 runs (113 atoms): 402 to 411 s each on 16 vCPUs (AMD EPYC)."]}